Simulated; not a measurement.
{"formula": "Zr6Fe2Pd", "space_group": "Immm", "property": "plasma frequency and Fermi velocity", "method": {"name": "r²SCAN", "program": "The DFT code and BoltzTraP2 26.3.1", "known_error": "In our tests on 28 metals, its plasma frequencies missed the measured ones by 13% in the median and were mostly too high, most of all in the magnets Fe and FeSn, at 1.7 and 2.6 times the measured."}, "notes": ["BoltzTraP2 interpolated the bands from 1879 irreducible k-points. The sums over the Fermi surface are at 300 K, without spin–orbit coupling. The plasma frequency is Drude's, unscreened. All electrons are taken to have one mean free path λ, which isn't calculated. Correlations that make electrons heavier are left out.", "These are the figures of the magnetic order that is given, and can change much with that order.", "The remaining notes are on the crystal's structure and ground state.", "r²SCAN puts the magnetic metals Cr, Fe and Co too low in energy beside many of their compounds, so one that has been made can seem unstable, most of all where that element is among its competing phases.", "r²SCAN can give a metal moments that are too large, or that the real one lacks, and can choose the wrong order."], "caution": "The crystal's structure or ground state is in some doubt; see the notes after the results.", "values": {"plasma_frequency_eV": 1.91, "rms_fermi_velocity_1e5_m_per_s": 1.76, "resistivity_times_mean_free_path_1e-16_ohm_m2": 25.7, "lowest_plasma_frequency_eV": 1.76, "highest_plasma_frequency_eV": 2.13, "resistivity_times_mean_free_path_along_best_axis_1e-16_ohm_m2": 21.0, "resistivity_times_mean_free_path_along_worst_axis_1e-16_ohm_m2": 29.1, "spin_polarisation_of_current_percent": 10}, "structure": {"cell": {"a": 8.674, "b": 8.816, "c": 9.197}, "sites": [["Zr", "8l", 0, 0.3043, 0.2404], ["Zr", "8m", 0.1936, 0, 0.1729], ["Zr", "8n", 0.2815, 0.313, 0], ["Fe", "4g", 0, 0.1596, 0], ["Fe", "4i", 0, 0, 0.3816], ["Pd", "2b", 0, 0.5, 0.5], ["Pd", "2d", 0.5, 0, 0.5]], "relaxed_in": "r²SCAN", "starting_structure": "a calculated one from the Alexandria database"}, "ground_state": {"method": "r²SCAN", "program": "dft", "energy_above_hull_meV_per_atom": 124, "magnetic_order": "ferromagnetic", "kind_of_order_is_decided_in_this_method": false}, "notes_on_the_results": {"notes": ["The plasma frequency is 2.13 eV along a, 1.83 along c and 1.76 along b, with a root mean square of 1.91.", "The resistivity times λ is 21.0 × 10⁻¹⁶ Ω m² along a, 28.8 along c and 29.1 along b, with a harmonic mean of 25.7.", "The mean plasma frequency is 1.42 eV for the majority spin and 1.29 eV for the minority spin, which add in squares. In these sums the two spins have 0.40 and 0.48 states per eV and atom, with root-mean-square velocities of 1.93 and 1.61 × 10⁵ m/s. With one relaxation time, the current's spin polarisation is 10%, in favour of the majority spin.", "The remaining notes are on the crystal's structure and ground state.", "The magnetic order is undecided, since the lowest states are too close to rank with confidence."]}, "run_times": {"this_property": ["r²SCAN single point with band energies, 16 runs (18 atoms, 256 k-points, spin-polarised): from 30 s (bands at 46 k-points) to 3.3 min (bands at 320 k-points) on 16 vCPUs, summing to 29 min.", "BoltzTraP2, band interpolation and Boltzmann transport, 5 runs (18 atoms): from 9 s (26 bands, 46 irreducible k-points) to 46 s (27 bands, 1,879 irreducible k-points) on 4 vCPUs (AMD EPYC), summing to 90 s.", "Together these used 7.9 vCPU-hours."]}}